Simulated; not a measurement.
{"material": "Pm-3m ScAl₃(100) on Im-3m Ra(100)", "family": "joints between two conductors", "design": {"substrate": "Ra", "film": "ScAl3", "fit": 1}, "method": "One abrupt interface between two stoichiometric slabs in vacuum, at 0 K, with the film strained to the substrate. Indices are on the axes of each space group's standard setting. Each crystal was relaxed beforehand in r²SCAN+rVV10 in VASP. The learned potential PET-MAD ranked its faces and endings, and with D3 chose the arrangement, and but for magnetic metals and some other magnets set the film's thinning and inner displacements and each slab's far face, which DFT holds as they are. r²SCAN+rVV10 in our DFT code (PAW, 480 eV, dipole correction) relaxed up to 6 Å on each side of the interface, and the same atoms of each slab alone, for up to three pairs of endings. The values are those of the pair with the highest work of separation less the cost of its two cuts, which is the potential's less what the bare slabs gain in DFT.", "check_against_measurements": {"summary": "The works were compared with published values for 30 pairs. The 6 pairs of solid elements, whose values rest on estimated surface energies, were 0.27 J/m² off (root mean square), but the 24 of a metal on a carbide, nitride or boride, mostly measured as liquid drops and then raised by 28% (the median by which the solid metals' calculated surface energies exceed their liquids' measured surface tensions), were 1.3 J/m² too high on average, and their differences hardly beat predicting none (1.15 against 1.26 J/m²). The work functions of 41 faces, nearly all of elements, were 0.31 eV off, and 0.11 eV too low on average. Works between other compounds, and the distance, are unchecked. About a fifth of the library was added after this comparison: most of its magnets, ordered alloys and semimetals, every crystal of over 24 atoms, and those with Pr, Nd or a noble gas.", "properties": {"work of separation": {"bar": "missed, with an error in a change of 1.18 J/m², against a bar of 0.45 and 1.44 for predicting no change", "least_change_taken_as_resolved": "1.45 J/m²"}, "contact potential": {"bar": "missed, with an error in a change of 0.41 eV, against a bar of 0.30 and 0.82 for predicting no change", "least_change_taken_as_resolved": "0.45 eV"}}}, "warnings": ["Nothing tests how far the two crystals would react in time, or whether this interface could be grown. Other faces, endings or oxygen contents can give very different values."], "substrate": {"formula": "Ra", "space_group": "Im-3m", "lattice_lengths_A": [5.197, 5.197, 5.197], "face": "(100)", "cells_in_the_ending": 1, "outer_planes_before_relaxing": "Ra, Ra at 2.6 Å", "bare_work_function_eV": 2.29}, "film": {"formula": "ScAl3", "space_group": "Pm-3m", "lattice_lengths_A": [4.079, 4.079, 4.079], "face": "(100)", "cells_in_the_ending": 1, "outer_planes_before_relaxing": "Al₂, ScAl at 2.0 Å", "on_the_relaxed_bare_face": "each element's outermost atom lies at a depth of 0.0 Å for Al and 2.1 Å for Sc", "note": "The lattice lengths are the unstrained crystal's, and the bare levels the strained film's.", "bare_work_function_eV": 4.43}, "fit": "8 cells of ScAl₃(100) on 5 of Ra(100), with [01-1] along [02-1], in 135.0 Å² and 121 atoms; the film is strained by +0.7% and +0.7% in the plane and −0.2% along its normal", "values": {"work_of_separation_J_per_m2": 1.02, "shortest_distance_across_A": 3.24, "contact_potential_eV": 2.14}, "standard_errors": {}, "definitions": {"work_of_separation_J_per_m2": "The energy to part the interface into two relaxed slabs, with the film still strained.", "shortest_distance_across_A": "The shortest distance between an atom of the substrate and one of the film.", "contact_potential_eV": "The film's work function less the substrate's, on the bare faces that join."}, "search": ["the learned potential PET-MAD, with D3's dispersion, relaxed 32 placings of 2 pairs of endings, and has a work of separation of 1.16 J/m² for this one", "ScAl₃ ends, before relaxing and in one cell of its face, in Al₂, ScAl at 2.0 Å"], "other_endings": ["in the same DFT with ScAl₃ ending in ScAl, Al₂ at 2.0 Å, which ranks 0.24 J/m² behind: contact potential +1.50 eV and work of separation 0.75 J/m², with a bare work function of 3.78 eV for ScAl₃ and Sc–Ra nearest across (its joined cell's furthest atom, of Ra, moved 0.33 Å)"], "bonding": "shortest distance across 3.24 Å (Al–Ra, the film's atom first); contacts within 1.17 times their covalent radii and 0.7 Å of both atoms' shortest: Al–Ra 11.8 per nm² at 3.24–3.91 Å", "structure": {"cell_A": [[5.197, 10.394, 0.0], [-10.394, 5.197, 0.0], [0.0, 0.0, 38.4]], "symbols": "Ra Ra Ra Ra Ra Ra Ra Ra Ra Ra Ra Ra Ra Ra Ra Ra Ra Ra Ra Ra Ra Ra Ra Ra Ra Sc Al Al Al Sc Al Al Al Sc Al Al Al Sc Al Al Al Sc Al Al Al Sc Al Al Al Sc Al Al Al Sc Al Al Al Sc Al Al Al Sc Al Al Al Sc Al Al Al Sc Al Al Al Sc Al Al Al Sc Al Al Al Sc Al Al Al Sc Al Al Al Sc Al Al Al Sc Al Al Al Sc Al Al Al Sc Al Al Al Sc Al Al Al Sc Al Al Al Sc Al Al Al Sc Al Al Al", "substrate_atoms": 25, "positions_from_the_learned_potential_A": [[-5.19, 5.22, 7.11], [-2.6, 7.81, 10.05], [-5.2, 5.2, 12.75], [-2.62, 7.79, 15.66], [-5.35, 5.11, 18.16], [-5.19, 10.41, 7.11], [-2.6, 13.01, 10.05], [-5.2, 10.39, 12.75], [-2.6, 12.92, 15.23], [-5.4, 10.64, 18.18], [0.01, 0.02, 7.11], [-7.8, 7.81, 10.05], [0.0, 0.0, 12.75], [-7.73, 7.81, 15.24], [-10.17, 5.15, 18.09], [0.01, 5.22, 7.11], [2.6, 7.81, 10.05], [-0.0, 5.2, 12.75], [2.53, 7.84, 15.31], [0.1, 4.99, 18.23], [0.01, 10.41, 7.11], [-2.6, 2.61, 10.05], [-0.0, 10.39, 12.75], [-2.56, 2.6, 15.31], [0.08, 10.54, 18.19], [2.98, 9.97, 31.27], [-4.81, 13.87, 31.29], [-0.27, 0.23, 29.27], [3.63, 8.02, 29.27], [2.98, 9.97, 27.2], [-4.82, 13.87, 27.21], [-0.27, 0.23, 25.19], [3.63, 8.0, 25.17], [2.98, 9.95, 23.22], [-4.81, 13.86, 23.12], [-0.3, 0.24, 21.27], [3.69, 8.06, 20.96], [0.38, 4.78, 31.27], [-7.41, 8.67, 31.29], [2.33, 5.43, 29.27], [1.03, 2.83, 29.27], [0.38, 4.77, 27.2], [-7.41, 8.67, 27.21], [2.33, 5.42, 25.16], [1.02, 2.84, 25.17], [0.39, 4.78, 23.1], [-7.43, 8.66, 23.07], [2.38, 5.43, 20.95], [0.98, 2.76, 20.98], [-6.11, 11.27, 31.27], [-3.51, 9.97, 31.29], [-4.16, 11.92, 29.27], [-5.46, 9.32, 29.27], [-6.11, 11.27, 27.2], [-3.52, 9.97, 27.21], [-4.17, 11.91, 25.17], [-5.48, 9.32, 25.17], [-6.11, 11.26, 23.13], [-3.52, 9.96, 23.09], [-4.13, 12.07, 21.05], [-5.46, 9.2, 21.14], [-2.22, 12.57, 31.27], [0.38, 11.27, 31.29], [-5.46, 2.83, 29.27], [-1.57, 10.62, 29.27], [-2.22, 12.57, 27.2], [0.38, 11.27, 27.21], [-5.47, 2.83, 25.18], [-1.56, 10.62, 25.17], [-2.21, 12.58, 23.18], [0.38, 11.27, 23.04], [-5.45, 2.77, 20.98], [-1.72, 10.63, 21.08], [-8.71, 6.07, 31.27], [-6.11, 4.78, 31.29], [-6.76, 6.73, 29.27], [-8.06, 4.13, 29.27], [-8.71, 6.07, 27.2], [-6.11, 4.77, 27.21], [-6.77, 6.73, 25.18], [-8.07, 4.12, 25.18], [-8.71, 6.09, 23.2], [-6.12, 4.77, 23.06], [-6.8, 6.72, 21.02], [-8.0, 4.18, 21.0], [-4.81, 7.37, 31.27], [-2.21, 6.08, 31.29], [-2.87, 8.03, 29.27], [-4.16, 5.42, 29.27], [-4.81, 7.37, 27.2], [-2.22, 6.07, 27.21], [-2.86, 8.02, 25.17], [-4.17, 5.42, 25.18], [-4.82, 7.36, 23.2], [-2.21, 6.09, 23.1], [-2.87, 8.02, 20.84], [-4.09, 5.45, 21.18], [-0.92, 8.67, 31.27], [1.68, 7.38, 31.29], [1.03, 9.33, 29.27], [-0.27, 6.72, 29.27], [-0.92, 8.67, 27.2], [1.68, 7.37, 27.21], [1.03, 9.32, 25.18], [-0.26, 6.72, 25.16], [-0.92, 8.69, 23.16], [1.7, 7.36, 23.08], [1.12, 9.27, 21.13], [-0.29, 6.82, 21.05], [-3.52, 3.48, 31.27], [-0.92, 2.18, 31.29], [-1.57, 4.13, 29.27], [-2.86, 1.53, 29.27], [-3.52, 3.47, 27.2], [-0.92, 2.17, 27.21], [-1.56, 4.14, 25.16], [-2.87, 1.53, 25.18], [-3.53, 3.47, 23.19], [-0.94, 2.19, 23.11], [-1.65, 4.07, 21.05], [-2.88, 1.48, 20.99]], "relaxed_positions_A": [[-5.19, 5.22, 7.11], [-2.6, 7.81, 10.05], [-5.2, 5.2, 12.75], [-2.66, 7.76, 15.28], [-5.01, 5.0, 18.12], [-5.19, 10.41, 7.11], [-2.6, 13.01, 10.05], [-5.2, 10.39, 12.75], [-2.57, 12.95, 15.23], [-5.49, 10.81, 18.18], [0.01, 0.02, 7.11], [-7.8, 7.81, 10.05], [0.0, 0.0, 12.75], [-7.69, 7.82, 15.21], [-9.84, 5.36, 18.17], [0.01, 5.22, 7.11], [2.6, 7.81, 10.05], [0.0, 5.2, 12.75], [2.59, 7.9, 15.26], [0.17, 5.03, 18.14], [0.01, 10.41, 7.11], [-2.6, 2.61, 10.05], [0.0, 10.39, 12.75], [-2.57, 2.47, 15.33], [-0.35, 10.02, 18.2], [2.97, 9.98, 31.29], [-4.83, 13.88, 31.32], [-0.28, 0.24, 29.3], [3.62, 8.03, 29.3], [2.97, 9.98, 27.23], [-4.83, 13.88, 27.24], [-0.28, 0.24, 25.2], [3.61, 8.02, 25.19], [2.96, 9.97, 23.21], [-4.83, 13.87, 23.13], [-0.35, 0.24, 21.28], [3.67, 8.05, 20.98], [0.37, 4.78, 31.29], [-7.43, 8.68, 31.32], [2.32, 5.44, 29.3], [1.02, 2.84, 29.3], [0.37, 4.78, 27.23], [-7.43, 8.68, 27.24], [2.31, 5.43, 25.17], [1.02, 2.84, 25.17], [0.37, 4.79, 23.07], [-7.45, 8.67, 23.04], [2.36, 5.45, 20.97], [0.98, 2.79, 20.97], [-6.13, 11.28, 31.29], [-3.53, 9.98, 31.32], [-4.18, 11.93, 29.3], [-5.48, 9.33, 29.3], [-6.13, 11.28, 27.23], [-3.53, 9.98, 27.24], [-4.19, 11.92, 25.2], [-5.49, 9.33, 25.19], [-6.13, 11.28, 23.14], [-3.54, 9.98, 23.14], [-4.13, 12.03, 21.13], [-5.46, 9.26, 21.15], [-2.23, 12.58, 31.29], [0.37, 11.28, 31.32], [-5.48, 2.84, 29.3], [-1.58, 10.63, 29.3], [-2.23, 12.58, 27.23], [0.37, 11.28, 27.24], [-5.48, 2.84, 25.21], [-1.58, 10.62, 25.21], [-2.23, 12.59, 23.23], [0.36, 11.29, 23.11], [-5.48, 2.75, 21.07], [-1.69, 10.67, 21.21], [-8.73, 6.08, 31.29], [-6.13, 4.79, 31.32], [-6.78, 6.74, 29.3], [-8.08, 4.13, 29.3], [-8.73, 6.08, 27.23], [-6.13, 4.78, 27.24], [-6.79, 6.74, 25.18], [-8.08, 4.14, 25.2], [-8.73, 6.08, 23.16], [-6.14, 4.77, 23.1], [-6.81, 6.69, 21.0], [-7.97, 4.1, 21.04], [-4.83, 7.38, 31.29], [-2.23, 6.08, 31.32], [-2.88, 8.04, 29.3], [-4.18, 5.43, 29.3], [-4.83, 7.38, 27.23], [-2.23, 6.08, 27.24], [-2.88, 8.03, 25.18], [-4.18, 5.43, 25.2], [-4.83, 7.37, 23.17], [-2.21, 6.1, 23.1], [-2.88, 8.07, 20.99], [-4.12, 5.44, 21.25], [-0.93, 8.68, 31.29], [1.67, 7.38, 31.32], [1.02, 9.33, 29.3], [-0.28, 6.73, 29.3], [-0.93, 8.68, 27.23], [1.67, 7.38, 27.24], [1.02, 9.32, 25.2], [-0.27, 6.72, 25.17], [-0.93, 8.69, 23.18], [1.68, 7.38, 23.06], [1.09, 9.32, 21.17], [-0.32, 6.84, 21.04], [-3.53, 3.49, 31.29], [-0.93, 2.19, 31.32], [-1.58, 4.14, 29.3], [-2.88, 1.54, 29.3], [-3.53, 3.48, 27.23], [-0.93, 2.18, 27.24], [-1.57, 4.14, 25.18], [-2.88, 1.54, 25.2], [-3.54, 3.47, 23.19], [-0.95, 2.2, 23.11], [-1.66, 4.08, 21.04], [-2.94, 1.51, 21.02]], "largest_force_eV_per_A": 0.047}, "run_times": ["structure search with the learned potential PET-MAD and D3 (121 atoms): 105 s on 16 vCPUs (AMD EPYC).", "r²SCAN+rVV10 relaxation of a slab in our DFT code, 2 runs (121 atoms): 1,882 to 2,137 s each on 60 vCPUs (Intel Xeon).", "r²SCAN+rVV10 single point of a slab in our DFT code, 2 runs (121 atoms): 1,230 to 1,503 s each on 60 vCPUs (Intel Xeon).", "r²SCAN+rVV10 relaxation of a slab in our DFT code (25 atoms): 233 s on 16 vCPUs (Intel Xeon).", "r²SCAN+rVV10 single point of a slab in our DFT code (25 atoms): 309 s on 16 vCPUs (Intel Xeon).", "r²SCAN+rVV10 relaxation of a slab in our DFT code, 2 runs (96 atoms): 49 to 95 s each on 16 vCPUs (Intel Xeon).", "r²SCAN+rVV10 single point of a slab in our DFT code, 2 runs (96 atoms): 61 to 142 s each on 16 vCPUs (Intel Xeon).", "a step, with no result as it stopped with an error, 8 runs: 2 to 4 s each on 16 vCPUs (Intel Xeon)."]}